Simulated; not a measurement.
{"formula": "CeVO4", "space_group": "I4_1/amd", "property": "lattice thermal conductivity", "of": {"temperature_K": 300}, "method": {"name": "the phonons' Boltzmann equation with three-phonon, four-phonon and isotope scattering but none by spins, and wave-like tunnelling between branches, on forces from r²SCAN+U", "program": "The DFT code, phono3py 4.13 and FourPhonon 1.3, with our own scripts for the force constants", "known_error": "In our test of r²SCAN near 300 K on 44 crystals that are bonded in three dimensions, it lay typically 13% above single crystals' measured values and 50% above polycrystals', and one in ten was off by a factor of 2. None of those was a metal or a magnet, or held hydrogen."}, "notes": ["The conductivity is a mean over directions, for the perfect lattice as it is at 0 K, whether or not that survives to this temperature.", "The force constants were fitted to the forces in 76 randomly displaced supercells, with Born charges found by perturbation theory with PBEsol+U, on the crystal as relaxed in that, with a U of 4 eV on Ce and 2.4 eV on V.", "The forces are those of the antiferromagnetic state that was calculated, at 0 K. Heat that the spins carry is left out, and so is their scattering of phonons. That scattering would lower the lattice's part, above all where the spins are disordered. In our test at 300 K, MnF₂, MnO and MnTe, and NiO and Fe₂O₃ with a U, came out at 0.7 to 1.4 times their measured conductivities, but Cr₂O₃ at 3.4 times.", "The strongest bonds set the cubic forces' share, which says little of a loosely held atom.", "The carriers' medians are weighted by the heat that each mode carries, and that of the free path needn't be the product of the other two. These medians follow whichever modes still carry the heat, so more scattering can raise them.", "Branches are counted from the lowest at each wavevector.", "The phonons' mesh has 686 wavevectors, and a listed mode's share of the heat is that of all its equivalent wavevectors together. The modes nearest Γ also stand for the longer waves that the mesh misses, so their shares, and those of the lowest frequencies, depend on the mesh.", "Tunnelling between branches is in the conductivity, and is left out of the shares of the heat and of the medians.", "The heat capacity and the diffusivity too are the vibrations' alone.", "Wavevectors q are in the reciprocal axes of the conventional cell.", "The remaining notes are on the crystal's structure and ground state.", "In our tests on UO₂, CeO₂ and CeF₃, the gap in r²SCAN+U was about 1 to 3 eV too narrow (against the measured gaps in Chen and Kaltsoyannis, J. Phys. Chem. C 126, 11426, 2022; Lukens et al., Chemical Science, 2023; and Itoh et al., Journal of Luminescence, 2009).", "r²SCAN+U can choose the wrong magnetic order, or give one to a crystal that really has none."], "caution": "Some of these results are doubtful; see the notes after them.", "values": {"conductivity_W_per_m_K": 7.9, "conductivity_by_axis_W_per_m_K": {"a": 6.9, "b": 6.9, "c": 9.8}, "isotopically_pure_conductivity_W_per_m_K": 7.9, "conductivity_in_100_nm_grains_W_per_m_K": 5.4, "conductivity_by_axis_within_one_100_nm_grain_W_per_m_K": {"a": 4.7, "b": 4.7, "c": 6.6}, "frequency_below_which_heat_is_carried_in_100_nm_grains_cm-1": {"50%": 72, "90%": 233}, "percent_of_heat_by_the_lowest_three_branches_in_100_nm_grains": 70, "lattice_thermal_diffusivity_mm2_per_s": 3.7, "isochoric_heat_capacity_MJ_per_m3_K": 2.12, "heat_carriers": {"median_free_path_nm": 35, "median_speed_km_per_s": 3.3, "median_lifetime_ps": 10, "percent_of_heat_capacity_that_carries_half_the_heat": 1.5}, "frequency_below_which_heat_is_carried_cm-1": {"50%": 61, "90%": 162}, "percent_of_heat_by_frequency_cm-1": {"0 to 50": 34, "50 to 100": 43, "100 to 150": 10, "150 to 200": 5, "200 to 250": 1, "250 to 300": 1, "300 to 350": 2, "over 350": 3}, "percent_of_heat_by_branch": {"1": 34, "2": 27, "3": 18, "4": 2, "5": 2, "6": 3, "7 to 36": 16}, "modes_that_carry_the_most_heat": [{"branch": 3, "at": "q = (1/7, 0, 1/7)", "equivalent_wavevectors": 8, "frequency_cm-1": 65, "speed_km_per_s": 6.8, "lifetime_ps": 15, "percent_of_heat": 4.0}, {"branch": 1, "at": "q = (1/7, 0, 1/7)", "equivalent_wavevectors": 8, "frequency_cm-1": 22, "speed_km_per_s": 2.5, "lifetime_ps": 81, "percent_of_heat": 3.0}, {"branch": 3, "at": "q = (1/7, 1/7, 1/7)", "equivalent_wavevectors": 8, "frequency_cm-1": 70, "speed_km_per_s": 6.4, "lifetime_ps": 14, "percent_of_heat": 2.9}, {"branch": 2, "at": "q = (1/7, 0, 0)", "equivalent_wavevectors": 4, "frequency_cm-1": 18, "speed_km_per_s": 2.8, "lifetime_ps": 120, "percent_of_heat": 2.8}, {"branch": 2, "at": "q = (1/7, 0, 1/7)", "equivalent_wavevectors": 8, "frequency_cm-1": 39, "speed_km_per_s": 4.2, "lifetime_ps": 24, "percent_of_heat": 2.4}, {"branch": 3, "at": "q = (1/7, 0, 0)", "equivalent_wavevectors": 4, "frequency_cm-1": 41, "speed_km_per_s": 6.2, "lifetime_ps": 20, "percent_of_heat": 2.3}, {"branch": 1, "at": "q = (2/7, 1/7, 1/7)", "equivalent_wavevectors": 16, "frequency_cm-1": 45, "speed_km_per_s": 4.0, "lifetime_ps": 15, "percent_of_heat": 2.1}, {"branch": 3, "at": "q = (0, 0, 1/7)", "equivalent_wavevectors": 2, "frequency_cm-1": 58, "speed_km_per_s": 7.7, "lifetime_ps": 19, "percent_of_heat": 2.0}], "heat_capacity_weighted_anharmonic_linewidth_percent_of_frequency": 1.8, "cubic_forces_at_classical_thermal_displacements_percent_of_harmonic": 14, "four_phonon_percent_of_heat_carrying_phonons_scattering": 7, "tunnelling_percent_of_conductivity": 4}, "structure": {"origin_choice": 2, "cell": {"a": 7.409, "c": 6.483}, "sites": [["Ce", "4a", 0, 0.75, 0.125], ["V", "4b", 0, 0.25, 0.375], ["O", "16h", 0, 0.0718, 0.2065]], "relaxed_in": "r²SCAN+U (U = 1 eV on Ce and 1 eV on V)", "starting_structure": "a measured one from the Crystallography Open Database"}, "ground_state": {"method": "r²SCAN+U", "program": "dft", "energy_above_hull_meV_per_atom": 0, "magnetic_order": "antiferromagnetic", "kind_of_order_is_decided_in_this_method": false}, "notes_on_the_results": {"notes": ["The conductivity would be 10% higher without four-phonon scattering, and 1% higher in the relaxation-time approximation.", "Our own correction for the longest sound waves, which phono3py's mesh samples poorly, gives 11% of the conductivity.", "The grains' walls are taken to scatter every phonon. The conductivity in grains includes 0.29 W/(m K) of tunnelling, which was calculated again with the walls' scattering added to the modes' widths. The values by axis within one grain include tunnelling.", "Tunnelling isn't calculated again for the mean values without four-phonon scattering and with one isotope of each element, but is held at 0.28 W/(m K).", "By the fitted force constants, the lowest optical mode at Γ is 86 cm⁻¹, moving the atoms mostly perpendicular to c, with 100% of its kinetic energy on O; and the lowest mode of the waves that double the cell, at the zone-boundary point q = (0, 0, 1), is 37 cm⁻¹, moving the atoms mostly perpendicular to c, with 61% of its kinetic energy on Ce, 21% on O and 18% on V. Under 40 cm⁻¹ the fit can be off by tens of cm⁻¹, and can hide a weak instability. A mode can be low because its atoms are heavy, so these shares needn't show which atom is held most loosely.", "The fitted force constants give no imaginary phonon.", "Its harmonic spectrum, by frozen waves, isn't settled, since shifts of the atoms by about 0.003 Å changed the energy or the moments by more than harmonic forces allow. So its stability isn't known, and the same may have spoilt the numbers here.", "The remaining notes are on the crystal's structure and ground state.", "The magnetic order is undecided, since the lowest states are too close to rank with confidence.", "The gap depends on the order: in r²SCAN+U and on the same k-points, another state, with a net moment of 1.0 μB per formula unit, has a gap that is 0.06 eV narrower."]}, "run_times": {"this_property": ["Drawing of randomly displaced supercells: 1 s on 4 vCPUs (AMD EPYC).", "r²SCAN+U single point, 78 runs (spin-polarised): from 8.0 min (36 atoms, 12 k-points) to 63 min (60 atoms, 2×2×2 k-mesh) on 16 vCPUs, summing to 32 h.", "r²SCAN+U single point, 2 runs (60 atoms, 16 k-points, spin-polarised): 25 to 26 min each on 32 vCPUs (AMD EPYC).", "PBEsol+U single point, 5 runs (12 atoms, spin-polarised): from 10 s (3×3×3 k-mesh, light settings) to 50 s (6×6×6 k-mesh) on 4 vCPUs (AMD EPYC), summing to 1.8 min.", "PBEsol+U search for the lowest filling of the orbitals, 2 runs (12 atoms, 3×3×3 k-mesh, spin-polarised, light settings): 11 to 40 s each on 4 vCPUs (AMD EPYC).", "PBEsol+U relaxation (12 atoms, 45 k-points, spin-polarised, 5 steps): 35 s on 4 vCPUs (AMD EPYC).", "PBEsol+U single point with band energies, 2 runs (12 atoms, 6×6×6 k-mesh, spin-polarised): 37 s (bands at 16 k-points) and 66 s (bands at 60 k-points) on 4 vCPUs (AMD EPYC).", "PBEsol+U DFPT permittivity and Born charges with their ground state (12 atoms, 5×5×5 k-mesh, 6×6×6 k-mesh for the field's response in a reduced basis, 800-point k-mesh for the sum of the electric susceptibility, spin-polarised): 2.5 min on 16 vCPUs (AMD EPYC).", "phono3py and FourPhonon, phonon Boltzmann transport with three-phonon scattering and randomly sampled four-phonon processes, after a fit of force constants to given forces (12 atoms, 686 three-phonon q-points): 3.4 min on 16 vCPUs (AMD EPYC).", "Together these used 541 vCPU-hours."]}}